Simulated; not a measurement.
{"formula": "Ba7Ti2Nb4O21", "space_group": "R-3m", "property": "electric field gradients and quadrupole couplings", "method": {"name": "r²SCAN", "program": "dft", "known_error": "In our tests on 74 crystals, 83 quadrupole couplings of various elements lay typically 10% from the measured ones, and within 25% four times in five, though small ones can be far off."}, "notes": ["The gradients are for atoms at rest. Vzz is the tensor's principal value of largest size. A coupling is the size of eQVzz/h, for the isotope's tabulated quadrupole moment Q (Stone, IAEA, INDC(NDS)-0833, 2021). A site's number counts its element's sites in the structure's order.", "The remaining notes are on the crystal's structure and ground state.", "In a wide-gap oxide of Ti, V, Nb, Ta, Mo or W, the gap in r²SCAN is typically 0 to 15% below the measured edge of absorption, by our tests."], "structure": {"cell": {"a": 5.775, "c": 49.599}, "sites": [["Ba", "3a", 0, 0, 0], ["Ba", "6c", 0, 0, 0.1497], ["Ba", "6c", 0, 0, 0.236], ["Ba", "6c", 0, 0, 0.3817], ["Ti", "6c", 0, 0, 0.0749], ["Nb", "6c", 0, 0, 0.3079], ["Nb", "6c", 0, 0, 0.4559], ["O", "9e", 0.5, 0, 0], ["O", "18h", 0.1626, 0.8374, 0.0927], ["O", "18h", 0.1636, 0.8364, 0.4729], ["O", "18h", 0.1642, 0.8358, 0.7128]], "relaxed_in": "r²SCAN", "starting_structure": "a calculated one from the Materials Project"}, "values": {"sites": {"Ba1": {"Vzz_1e21_V_per_m2": -1.89, "asymmetry": 0.0, "isotope": "137Ba", "quadrupole_coupling_size_MHz": 10.8, "highest_NQR_line_MHz": 5.4}, "Ba2": {"Vzz_1e21_V_per_m2": 1.02, "asymmetry": 0.0, "isotope": "137Ba", "quadrupole_coupling_size_MHz": 5.79, "highest_NQR_line_MHz": 2.9}, "Ba3": {"Vzz_1e21_V_per_m2": -2.02, "asymmetry": 0.0, "isotope": "137Ba", "quadrupole_coupling_size_MHz": 11.6, "highest_NQR_line_MHz": 5.78}, "Ba4": {"Vzz_1e21_V_per_m2": -1.84, "asymmetry": 0.0, "isotope": "137Ba", "quadrupole_coupling_size_MHz": 10.5, "highest_NQR_line_MHz": 5.24}, "Ti": {"Vzz_1e21_V_per_m2": 2.87, "asymmetry": 0.0, "isotope": "49Ti", "quadrupole_coupling_size_MHz": 17.1, "highest_NQR_line_MHz": 3.67}, "Nb1": {"Vzz_1e21_V_per_m2": 2.07, "asymmetry": 0.0, "Vzz_axis": "along c", "isotope": "93Nb", "quadrupole_coupling_size_MHz": 16.0, "highest_NQR_line_MHz": 2.66}, "Nb2": {"Vzz_1e21_V_per_m2": 6.01, "asymmetry": 0.0, "Vzz_axis": "along c", "isotope": "93Nb", "quadrupole_coupling_size_MHz": 46.5, "highest_NQR_line_MHz": 7.75}, "O1": {"Vzz_1e21_V_per_m2": 2.32, "asymmetry": 0.02, "isotope": "17O", "quadrupole_coupling_size_MHz": 1.44, "highest_NQR_line_MHz": 0.431}, "O2": {"Vzz_1e21_V_per_m2": 2.18, "asymmetry": 0.19, "isotope": "17O", "quadrupole_coupling_size_MHz": 1.35, "highest_NQR_line_MHz": 0.402}, "O3": {"Vzz_1e21_V_per_m2": -1.92, "asymmetry": 0.1, "isotope": "17O", "quadrupole_coupling_size_MHz": 1.19, "highest_NQR_line_MHz": 0.357}, "O4": {"Vzz_1e21_V_per_m2": 1.43, "asymmetry": 0.02, "isotope": "17O", "quadrupole_coupling_size_MHz": 0.882, "highest_NQR_line_MHz": 0.265}}}, "ground_state": {"method": "r²SCAN", "program": "dft", "energy_above_hull_meV_per_atom": 1, "magnetic_order": "none"}, "notes_on_the_results": {"notes": ["By Löwdin's projections, Nb1's d orbitals hold 3.08 electrons, and dxy + dx²−y² − (dxz + dyz)/2 − dz² is +0.02, with z along the axis of Vzz; Nb2's d orbitals hold 3.15 electrons, and dxy + dx²−y² − (dxz + dyz)/2 − dz² is +0.10, with z along the axis of Vzz. These counts move charge from anions to cations, so they compare only between sites with like neighbours, and to about 0.03 electron. A positive imbalance makes Vzz more positive, but uneven p orbitals, which aren't counted, often outweigh it."]}, "run_times": {"this_property": ["r²SCAN single point with electric field gradients (34 atoms, 100 k-points): 13 s on 16 vCPUs (AMD EPYC).", "r²SCAN single point (34 atoms, 100 k-points): 20 s on 16 vCPUs (AMD EPYC).", "Together these used 8.8 vCPU-minutes."]}}